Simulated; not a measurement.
{"formula": "Cu3Au", "space_group": "Pm-3m", "property": "the elastic constants, and the bulk, shear and Young's moduli", "method": {"name": "small strains, starting from the crystal as relaxed in SCAN", "program": "VASP 6.6.1", "run_in": "SCAN", "as_run": ["VASP strained the relaxed crystal, in SCAN."], "in_general": "The cell is strained slightly along each independent direction, its atoms are relaxed, and the elastic constants are read from the stresses, in the ground state's own method and magnetic order. The moduli are Hill's means for a dense polycrystal at 0 K. They say how a perfect crystal gives at first, and nothing of when it yields or breaks. Our DFT code, VASP or ABINIT gives the forces and stresses, and our own scripts fit the constants to them. Outside our DFT code they also relax the atoms, and they correct VASP's stress for its cutoff."}, "notes": ["VASP strained the relaxed crystal, in SCAN."], "values": {"bulk_modulus_in_GPa": 165, "shear_modulus_in_GPa": 55, "Young's_modulus_in_GPa": 149}, "structure": {"cell": {"a": 3.713}, "sites": [["Cu", "3c", 0, 0.5, 0.5], ["Au", "1a", 0, 0, 0]], "relaxed_in": "SCAN", "starting_structure": "a measured one from the Crystallography Open Database"}, "notes_on_the_results": {"notes": ["Elastic constants in GPa (atoms relaxed under strains of about 2%): C₁₁ = 210, C₁₂ = 143, C₄₄ = 76.8.", "A polycrystal, by Hill's mean: bulk modulus 165 GPa, shear modulus 55.0 GPa, Young's modulus 149 GPa, Poisson's ratio 0.35."]}, "run_times": {"this_calculation": ["The learned potential PET-OMat, finite-difference Hessian to precondition DFT's relaxation, 2 runs (4 atoms): 1 s each on 4 vCPUs (Intel Xeon).", "VASP, SCAN relaxation in a fixed cell for the elastic constants, 2 runs (4 atoms, 20×20×20 k-mesh, 1 step): 5.3 to 6.9 min each on 32 vCPUs.", "Together these used 6.5 vCPU-hours."]}}